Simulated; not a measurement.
{"property": "core-level binding energies and their shifts (XPS)", "surface": "amorphous HfO₂ with 6.7 OH per nm²", "species": "What this step leaves on the surface.", "step": "Co-reactant's ligand exchange, on amorphous HfO₂ with 6.7 OH per nm²: first AlMe₃ monomer binds at O–H and loses Me as CH₄; and in this step H₂O replaces the grafted group's Me with OH, releasing CH₄", "equation": "O–AlMe₂* + H₂O → O–AlMe(OH)* + CH₄", "notation": "A star marks what is bound to the surface. The atoms before a grafted atom count the surface's hydrogens that its ligands have taken, and it may be bonded to more. Me is methyl.", "molecules": ["AlMe₃, trimethylaluminium (TMA)", "H₂O, water", "CH₄, methane"], "structure_from": "r²SCAN+rVV10 in our DFT code relaxed it, after a search with a learned potential. In that functional the step's energy is -2.17 eV, where a negative one is downhill. That doesn't show that the step occurs, and the product may have lower forms.", "series": ["Core levels after a step on several surfaces: first AlMe₃ monomer binds at X–H and loses Me as CH₄; and in this step H₂O replaces the grafted group's Me with OH, releasing CH₄, changing the surface", "Core levels after a step on amorphous HfO₂ with 6.7 OH per nm²: first AlL₃ binds at O–H and loses L as HL; and in this step H₂O replaces the grafted group's L with OH, releasing HL, changing the ligand L", "Core levels after a step on amorphous HfO₂ with 6.7 OH per nm²: first a precursor of Al binds at O–H and loses Me as CH₄; and in this step H₂O replaces the grafted group's Me with OH, releasing CH₄, changing the rest of the precursor"], "slab": "The slab was cut from a glass that the learned potential PET-MAD-S 1.6 quenched from the melt, and that r²SCAN+rVV10 relaxed to zero stress. Its lower part is held, and carries three split water molecules. That potential placed the water, and annealed the slab, and r²SCAN+rVV10 then chose among several forms. Here its cell has 64 O, 28 Hf, 17 H, Al and C in all, on 1.19 nm², which makes 0.84 of the added species per nm². This is one patch of 1.2 nm² of one glass, whose sites differ from each other and from other patches'.", "definition": "A binding energy is the energy that takes one electron out of that atom's core shell, with the other electrons relaxed and the nuclei held, as in the main line of an X-ray photoelectron spectrum (XPS). It counts from the clean face's vacuum level, with the substrate's own lines held where they are on the clean face, as spectra are aligned in practice. A measured spectrum counts from the sample's Fermi level, and so lies several eV lower, so it's the distances between the lines here, the substrate's included, that compare with one. A shift is this line less the other, so that a positive one is a higher binding energy. Its initial-state part is the change in the depth of the shell's Kohn–Sham level without a hole, and its final-state part is the rest, which is negative where the hole is better screened. Satellites, multiplets and vibrations are left out.", "method": "Plane-wave PAW DFT in VASP 6.6.1, in r²SCAN, HSE06 and PBEsol, all on that one structure, with a cutoff of 450 eV, real-space projectors, Gaussian smearing of 0.05 eV, the Γ point, and the Coulomb kernel cut off across the vacuum. The PAW files are O, Hf_sv_GW, H, Al_GW and C. Each energy is the difference of two self-consistent total energies, with and without the hole (ΔSCF). The hole is spherical and has no spin, and the rest of the core is frozen. The runs have no spin. The electron leaves the slab. Our own classical correction turns the thin slab, with a hole in every cell, into a thick solid with one hole. It treats the hole as a charge in a layered dielectric (after Komsa and Pasquarello, Phys. Rev. Lett. 110, 095505, 2013), whose permittivity is the slab's own answer to a field in r²SCAN. With a hole the bands' fillings are held, with few or no empty bands, so VASP's warnings of too few bands and of their order are expected. The energy is minimised until a step gains under 3 meV, or for at most 16 steps (twice, if those still gain over 30), in PBEsol from the ground state's orbitals, and then in each other functional from the last one's. That aims at the state which grows out of the ground state, though where the hole pulls an empty level down, electrons can drift into it. Charges are Bader's, from critic2, and count the hole's own. They're only a rough guide to a shift, since a hole makes its atom's basin swell, and the border between two atoms of one element moves easily. So a species' gain of Bader electrons overstates what the hole draws from the slab, most of all where its atom is bonded to the surface. A bond here is a distance within about 0.4 Å of the sum of two covalent radii. For H that is 0.3 Å, so a line's fragment may be named without an H that bridges to the surface.", "scale": "The calculation gives only differences, so each functional is made to match one measured line of each element, which no shift depends on: Al 2p3/2 at 72.7 eV from the Fermi level in aluminium (as given by Preobrajenski et al., 2021), with HSE06 made to match r²SCAN on AlCl3 gas instead; O 1s at 539.9 eV in H2O gas (as given by Ozaki et al., 2016); C 1s at 290.84 eV in CH4 gas (as given by Wang and Chong, 2025); Hf 4f7/2 at 14.2 eV from the Fermi level in hafnium (as given by the X-Ray Data Booklet), with HSE06 made to match r²SCAN on HfCl4 gas instead. ", "known_errors": "Our lab check was on OH, water and small molecules on oxides, half of them on TiO₂. r²SCAN missed 14 measured shifts between two lines of one element in one sample by 0.30 eV on average, or 11% of their mean size (HSE06 by 0.31 eV and PBEsol by 0.29 eV), and by 1.1 at most, and had the right sign in 14 of the 14 of 0.2 eV or more. It missed 4 distances between lines of unlike elements by 0.34 eV on average, or 0.16% (HSE06 by 0.26 eV and PBEsol by 0.53 eV), and by 0.5 at most. That met our own marks. It had no case like this one, with such a species on this sort of substrate, so these values' errors may be larger. A transition metal's own line in a compound is less sure: r²SCAN missed 6 measured shifts of Ti, Cr, Fe and Co between gases by 0.45 eV on average, or 18% (HSE06 by 0.30 eV). The scale of Al and Hf is set in a metallic crystal, and carries over to other materials less well. On such scales r²SCAN's binding energies of gases were off from measurements by -0.1 to +0.1 eV for Sn, -1.2 to -0.3 eV for Ti, -1.1 to -0.3 eV for Cr, +0.3 to +0.4 eV for Fe and +0.2 to +0.9 eV for Co (at most 0.3%), and no other element was tested. A distance between such a line and another element's has that error too, and shifts between like compounds should be surer. On the molecules by which we chose the PAW files, r²SCAN's shifts differed on average from those of all-electron PySCF, whose whole core relaxes, by 0.15 eV for Al (6%; 6 molecules; 0.09 eV in the final-state part alone), 0.03 eV for O (2%; 8 molecules; 0.05 eV in the final-state part alone), 0.05 eV for C (1%; 10 molecules; 0.03 eV in the final-state part alone) and 0.04 eV for Hf (2%; 3 molecules; 0.25 eV in the final-state part alone). In tests on a few insulators and semiconductors, a line moved by 0.03 eV on average and 0.16 at most with the holes twice as far apart, at the same coverage (21 holes, in PBEsol); by 0.03 eV on average and 0.10 at most with a thicker slab (9 holes, in PBEsol); by 0.01 eV on average and 0.08 at most with a finer k-mesh (15 holes, in PBEsol); by 0.03 eV on average and 0.13 at most with a cutoff of 600 eV and exact projectors (9 holes, in r²SCAN). Between our thin slabs of one compound, the distance of the substrate's own lines from each other varies by up to about 0.4 eV (0.7 in SrTiO₃). No shift of a surface species from a free molecule was checked against measurements, and such a one also has the error of the face's vacuum level. The lines are for this coverage, and include the field of the species in the other cells. In three PBEsol tests outside metals, a quarter of the coverage moved a line by 0.14 to 0.37 eV, or 14 to 27% of the species' change to the vacuum level. A line also depends on its structure: bonds 0.02 Å shorter moved one molecule's Hf 4f by 0.22 eV.", "doubts_on_the_structure": ["Each line's atom is described by its bonds in the structure that was used."], "substrate": {"about": "Its own lines are of a hole on one atom near the clean slab's middle, which is only 6 Å under its outermost atoms, moved by their initial-state shifts to the mean of that element's atoms there.", "binding_energy_eV": {"Hf 4f7/2": {"r²SCAN": 20.53, "HSE06": 20.5, "PBEsol": 20.19}, "O 1s": {"r²SCAN": 534.35, "HSE06": 534.35, "PBEsol": 534.51}}, "standard_deviation_of_those_atoms'_levels_in_r²SCAN_eV": {"Hf": 0.2, "O": 0.3}, "electronic_permittivity_in_the_slab's_middle_in_r²SCAN": 4.4, "change_of_the_vacuum_level_from_the_clean_face's_in_r²SCAN_eV": 0.22}, "lines": [{"line": "Al 2p3/2", "atom": "Al1", "which_is": "Al in CH4AlO, bonded to O and C, and to 2 O of the surface", "atoms_like_it_with_itself": 1, "bond_lengths_ang": {"O": [1.84], "C": [1.94], "surface O": [1.79, 1.82]}, "height_over_the_clean_face's_outermost_heavy_atom_ang": -0.7, "binding_energy_eV": {"r²SCAN": 78.29, "HSE06": 78.27, "PBEsol": 78.14}, "shifts": [{"from": "free AlMe3's Al bonded to 3 C", "eV": {"r²SCAN": -1.05, "HSE06": -1.03, "PBEsol": -1.18}, "initial-state_part_in_r²SCAN_eV": 0.05, "final-state_part_in_r²SCAN_eV": -1.1}], "in_r²SCAN": {"bader_charge_without_and_with_the_hole_e": [2.41, 2.73], "species'_gain_of_bader_electrons_with_the_hole": 0.32, "correction_for_the_hole's_images_already_included_eV": 2.75}}, {"line": "O 1s", "atom": "O2", "which_is": "O in CH4AlO, bonded to H and Al, and to Hf of the surface", "atoms_like_it_with_itself": 1, "bond_lengths_ang": {"H": [0.97], "Al": [1.84], "surface Hf": [2.36]}, "hydrogen_bonds": ["accepted from O, 2.02 Å from the H", "donated to O, 2.28 Å from the H"], "height_over_the_clean_face's_outermost_heavy_atom_ang": -2.2, "binding_energy_eV": {"r²SCAN": 536.51, "HSE06": 536.48, "PBEsol": 536.47}, "shifts": [{"from": "the substrate's own line", "eV": {"r²SCAN": 2.16, "HSE06": 2.13, "PBEsol": 1.96}, "initial-state_part_in_r²SCAN_eV": 0.96, "final-state_part_in_r²SCAN_eV": 1.2}, {"from": "free H2O's O bonded to 2 H", "eV": {"r²SCAN": -3.39, "HSE06": -3.42, "PBEsol": -3.43}, "initial-state_part_in_r²SCAN_eV": -0.3, "final-state_part_in_r²SCAN_eV": -3.09}], "in_r²SCAN": {"bader_charge_without_and_with_the_hole_e": [-1.47, -0.88], "species'_gain_of_bader_electrons_with_the_hole": 0.21, "correction_for_the_hole's_images_already_included_eV": 2.55}}, {"line": "C 1s", "atom": "C3", "which_is": "C in CH4AlO, bonded to 3 H and Al", "atoms_like_it_with_itself": 1, "bond_lengths_ang": {"H": [1.09, 1.09, 1.09], "Al": [1.94]}, "height_over_the_clean_face's_outermost_heavy_atom_ang": 0.7, "binding_energy_eV": {"r²SCAN": 288.14, "HSE06": 288.22, "PBEsol": 288.22}, "shifts": [{"from": "free AlMe3's C bonded to 3 H and Al", "eV": {"r²SCAN": -1.31, "HSE06": -1.26, "PBEsol": -1.32}, "initial-state_part_in_r²SCAN_eV": -0.36, "final-state_part_in_r²SCAN_eV": -0.95}], "in_r²SCAN": {"bader_charge_without_and_with_the_hole_e": [-0.63, -1.35], "species'_gain_of_bader_electrons_with_the_hole": 0.12, "correction_for_the_hole's_images_already_included_eV": 2.99}}, {"line": "O 1s", "atom": "O4", "which_is": "surface O bonded to H and Hf, and to Al of the species", "atoms_like_it_with_itself": 1, "bond_lengths_ang": {"H": [0.99], "Hf": [2.16], "species Al": [1.82]}, "hydrogen_bonds": ["donated to O, 1.70 Å from the H"], "height_over_the_clean_face's_outermost_heavy_atom_ang": -0.2, "binding_energy_eV": {"r²SCAN": 536.27, "HSE06": 536.28, "PBEsol": 536.27}, "shifts": [{"from": "the substrate's own line", "eV": {"r²SCAN": 1.92, "HSE06": 1.93, "PBEsol": 1.76}, "initial-state_part_in_r²SCAN_eV": 0.61, "final-state_part_in_r²SCAN_eV": 1.31}], "in_r²SCAN": {"bader_charge_without_and_with_the_hole_e": [-1.46, null], "correction_for_the_hole's_images_already_included_eV": 2.75}}, {"line": "Hf 4f7/2", "atom": "Hf5", "which_is": "surface Hf bonded to 6 O, and to O of the species", "atoms_like_it_with_itself": 1, "bond_lengths_ang": {"O": [2.05, 2.08, 2.12, 2.14, 2.21, 2.24], "species O": [2.36]}, "height_over_the_clean_face's_outermost_heavy_atom_ang": -3.0, "binding_energy_eV": {"r²SCAN": 21.01, "HSE06": 21.01, "PBEsol": 20.64}, "shifts": [{"from": "the substrate's own line", "eV": {"r²SCAN": 0.49, "HSE06": 0.52, "PBEsol": 0.45}, "initial-state_part_in_r²SCAN_eV": 0.33, "final-state_part_in_r²SCAN_eV": 0.16}], "in_r²SCAN": {"bader_charge_without_and_with_the_hole_e": [2.69, 2.84], "correction_for_the_hole's_images_already_included_eV": 2.43}}, {"line": "O 1s", "atom": "O6", "which_is": "surface O bonded to 2 Hf, and to Al of the species", "atoms_like_it_with_itself": 1, "bond_lengths_ang": {"Hf": [2.06, 2.2], "species Al": [1.79]}, "height_over_the_clean_face's_outermost_heavy_atom_ang": -1.4, "binding_energy_eV": {"r²SCAN": 535.1, "HSE06": 535.1, "PBEsol": 535.19}, "shifts": [{"from": "the substrate's own line", "eV": {"r²SCAN": 0.75, "HSE06": 0.75, "PBEsol": 0.68}, "initial-state_part_in_r²SCAN_eV": 0.27, "final-state_part_in_r²SCAN_eV": 0.48}], "in_r²SCAN": {"bader_charge_without_and_with_the_hole_e": [-1.45, -0.84], "correction_for_the_hole's_images_already_included_eV": 2.59}}], "agreement_of_the_functionals": {"shifts_whose_sign_they_agree_on": 7, "shifts_whose_sign_they_disagree_on": 0, "their_mean_span": "0.11 eV, or 7% of the shifts' mean size"}, "clean_face's_top_atoms'_binding_energies_in_r²SCAN_eV": ["O bonded to H and 2 Hf, 2.6 Å deep: 535.39", "O bonded to H and 2 Hf, 1.3 Å deep: 536.52", "Hf bonded to 6 O, 3.3 Å deep: 20.79", "O bonded to H and Hf, 1.5 Å deep: 535.20", "Hf bonded to 7 O, 3.3 Å deep: 20.74", "O bonded to 3 Hf, 3.4 Å deep: 534.43", "O bonded to 4 Hf, 3.5 Å deep: 533.94", "O bonded to 4 Hf, 3.2 Å deep: 534.44"], "structure": {"about": "In Å, with z along the outward normal. The atoms with lines are numbered, and the rest of the species and the slab's nearest atoms follow.", "cell_ang": [[11.045, 0.0, 0.0], [-0.301, 10.819, 0.0], [0.0, 0.0, 24.0]], "atoms": ["Al1 0.00 0.00 0.00", "O2 0.97 0.54 -1.46", "C3 -0.07 1.33 1.42", "O4 0.59 -1.65 0.49", "Hf5 2.81 -0.71 -2.27", "O6 -1.43 -0.80 -0.71", "H -0.94 1.16 2.07", "H 0.82 1.25 2.05", "H -0.12 2.36 1.07", "H 0.39 0.70 -2.22", "H 1.58 -1.62 0.43", "H 1.40 2.42 -0.87", "O 2.94 -0.84 -0.23", "Hf -2.64 -0.57 -2.36", "O 4.89 -0.53 -2.17", "O 1.26 -2.12 -2.01", "O 2.12 -0.52 -4.29", "Hf -0.43 -2.72 -1.08", "O 3.32 1.36 -2.86", "O 3.68 -2.65 -2.98", "O -1.51 0.74 -3.49", "H -2.00 3.22 -0.27", "H 1.19 -2.52 -2.96", "O -1.41 -2.22 -2.84", "H 3.81 -0.79 0.17", "O -1.46 3.27 -1.07", "H 1.01 -4.42 0.61", "H -2.93 -3.16 -0.15", "O 1.63 3.35 -1.04", "O 0.45 -4.52 -0.16", "O -2.25 -3.74 -0.52", "O -3.84 -2.30 -1.94", "O -0.47 3.62 -3.23", "O -3.60 1.24 -1.92"]}, "run_times": ["the ground state of a slab in VASP, in PBEsol and then r²SCAN and then HSE06, with its answer to a field (111 atoms): 1,783 s on 16 vCPUs (AMD EPYC).", "a core hole of a slab in VASP, in PBEsol and then r²SCAN and then HSE06, 6 runs (111 atoms): 1,208 to 1,477 s each on 16 vCPUs (AMD EPYC, Intel Xeon)."]}